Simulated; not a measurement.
{"formula": "BaAuAl", "space_group": "P2_13", "property": "Bader charges", "method": {"name": "r²SCAN, with Bader's analysis of the density", "program": "our DFT code", "known_error": "In our tests on over 100 crystals, our DFT code's and VASP's mean charges of an element differed by 0.01 e in the median, and by about 0.3 e at most, in perchlorates, where our DFT code's match a calculation with all the electrons."}, "notes": ["A Bader charge is not an oxidation state: in a salt it's usually smaller, and in an alloy it also counts how the atoms share the space.", "Our own script averages the atoms' charges, and gives any maximum of the density on a bond between two like atoms of a non-metal or metalloid to those atoms.", "Electrons between the atoms, as in an electride, count as an atom's unless the density has a maximum there.", "The values leave out spin–orbit coupling."], "structure": {"cell": {"a": 7.006}, "sites": [["Ba", "4a", 0.1068, 0.1068, 0.1068], ["Au", "4a", 0.837, 0.837, 0.837], ["Al", "4a", 0.4046, 0.4046, 0.4046]], "relaxed_in": "r²SCAN", "starting_structure": "a calculated one from the Open Quantum Materials Database"}, "values": {"mean_charges_e": {"Ba": 1.24, "Au": -2.44, "Al": 1.2}, "mean_basin_volumes_Å3": {"Ba": 29.6, "Au": 40.9, "Al": 15.4}}, "ground_state": {"method": "r²SCAN", "program": "our DFT code", "energy_above_hull_meV_per_atom": 0, "magnetic_order": "none"}, "run_times": {"this_property": ["Our DFT code, r²SCAN single point with Bader charges (12 atoms, 250 k-points): 26 s on 4 vCPUs (AMD EPYC)."]}}